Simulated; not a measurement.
{"formula": "ScSbTe3", "space_group": "Pnma", "property": "surface energy and band edges", "of": {"face": "(1 0 1)", "termination": "Sb, with half a plane of Te at 0.85 Å and Te at 2.00 Å beneath it as cut"}, "method": {"name": "r²SCAN+rVV10 on a slab, with HSE06 for the band edges that are marked so", "program": "dft", "known_error": "In our tests on ten faces, ionisation energies were on average 0.4 eV off in HSE06 and 0.8 in r²SCAN, and up to 1.1 and 1.7 too low (MgO), and seven faces' affinities 0.3 and 0.4 eV off on average, and up to 0.9 and 1.2; the surface energy is untested."}, "notes": ["The band edges are the crystal's own, and leave out the face's states in the gap.", "Layers, chains or molecules can stay where the learned potential left them, with forces under the limit, so the outer atoms' moves are unsure.", "The cut isn't flat, but goes round some atoms.", "The cut breaks only long contacts, 13.2 Sb–Te (3.49 to 3.50 Å) per nm², for the two new faces together.", "The slab is bare and stoichiometric. A learned potential (PET-OMat) chose its cut and starting positions, from which r²SCAN+rVV10 relaxed it, with its middle held. A reconstruction may have been missed.", "The remaining notes are on the crystal's structure and ground state.", "Without spin–orbit coupling, a narrow gap in r²SCAN+rVV10 of a compound of Sb, Te, Hg or Tl can be too wide as well as too narrow.", "With spin–orbit coupling a gap in r²SCAN+rVV10 is usually too narrow, so it needn't be nearer the real one than the gap without."], "caution": "The crystal's structure or ground state is in some doubt; see the notes after the results.", "values": {"surface_energy_J_per_m2": 0.32, "ionisation_energy_eV": 4.41, "electron_affinity_eV": 3.55, "ionisation_energy_hse06_eV": 4.5, "electron_affinity_hse06_eV": 3.35, "gap_at_face_eV": 0.23, "empty_surface_states_below_conduction_bottom_eV": 0.63, "tensile_surface_stress_averaged_over_directions_N_per_m": 0.2, "outer_atoms_move_out_from_slab_middle_A": {"Sb": -0.26}}, "structure": {"cell": {"a": 10.54, "b": 4.187, "c": 14.708}, "sites": [["Sc", "4c", 0.1518, 0.25, 0.0357], ["Sb", "4c", 0.047, 0.25, 0.6447], ["Te", "4c", 0.1666, 0.25, 0.4688], ["Te", "4c", 0.2885, 0.25, 0.2102], ["Te", "4c", 0.4944, 0.25, 0.6212]], "relaxed_in": "r²SCAN+rVV10", "starting_structure": "a calculated one from the Alexandria database", "slab": {"atoms": 60, "thickness_A": 25.7, "surface_cell": {"a": 4.19, "b": 18.09, "gamma": 90.0}}}, "ground_state": {"method": "r²SCAN+rVV10", "program": "dft", "energy_above_hull_meV_per_atom": 21, "magnetic_order": "none"}, "notes_on_the_results": {"notes": ["The values leave out spin–orbit coupling, which takes the crystal's gap from 0.86 to 0.70 eV, and can move both band edges.", "The remaining notes are on the crystal's structure and ground state.", "The ground state's band edges weren't searched for again with spin–orbit coupling, so its gap with that may be too wide."]}, "run_times": {"this_property": ["The learned potential PET-OMat, first guess at the structure, which DFT may not use (20 atoms): 9 s on 4 vCPUs (AMD EPYC).", "The learned potential PET-OMat, screening and relaxations of candidate slabs, 3 runs (at most 128 atoms): from 64 s (1 face) to 4.5 min (14 faces) on 16 vCPUs, summing to 7.0 min.", "r²SCAN+rVV10 relaxation in a fixed cell (20 atoms, 18 k-points, cell with vacuum, 5 steps): 27 s on 16 vCPUs (AMD EPYC).", "r²SCAN+rVV10 single point, 2 runs (20 atoms): 24 s (63 k-points) and 72 s (21 k-points, cell with vacuum) on 4 vCPUs (Intel Xeon 6975P-C).", "r²SCAN+rVV10 single point (20 atoms, 429 k-points): 39 s on 16 vCPUs (AMD EPYC).", "r²SCAN+rVV10 relaxation in a fixed cell, 8 runs (cell with vacuum): from 50 s (40 atoms, 18 k-points, 6 steps) to 3.8 min (60 atoms, 18 k-points, 7 steps) on 16 vCPUs (AMD EPYC), summing to 14 min.", "r²SCAN+rVV10 single point, 13 runs: from 14 s (20 atoms, 56 k-points) to 2.5 min (60 atoms, 39 k-points, cell with vacuum) on 16 vCPUs (AMD EPYC), summing to 12 min.", "r²SCAN+rVV10 single point (20 atoms, 8 k-points, cell with vacuum): 27 s on 4 vCPUs (AMD EPYC).", "r²SCAN+rVV10 single point with band energies, 4 runs (cell with vacuum): from 72 s (40 atoms, 21 k-points, bands at 21 k-points) to 4.6 min (60 atoms, 39 k-points, bands at 15 k-points) on 16 vCPUs (AMD EPYC), summing to 10 min.", "r²SCAN+rVV10 single point with band energies, 2 runs (20 atoms, 32 k-points, bands at 1 k-point): 22 to 23 s each on 4 vCPUs (AMD EPYC).", "HSE06 single point with band energies (20 atoms, 24 k-points, bands at 5 k-points): 43 s on 32 vCPUs (Intel Xeon).", "HSE06 single point, 4 runs (cell with vacuum): from 63 s (20 atoms, 8 k-points) to 3.9 min (40 atoms, 5 k-points) on 16 vCPUs (AMD EPYC), summing to 9.5 min.", "Together these used 15 vCPU-hours.", "These runs were for 4 cuts of its faces together."]}}